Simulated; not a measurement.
{"formula": "RbGeTaSe5", "space_group": "P-1", "property": "orbital make-up of the electronic states", "method": {"name": "r²SCAN+rVV10, with Löwdin's projections of the states", "program": "our DFT code", "known_error": "In our tests on 61 crystals, our DFT code and VASP agreed within 0.05 eV on a centre and 1 point on a share nine times in ten, but another choice of orbitals often changes a share by 10 to 60% of itself, and typically moves a centre by 0.1 eV, or by 0.3 for an early metal's d and 0.7 for a metal's p."}, "notes": ["Our DFT code projects the states on free atoms' orbitals, made orthogonal by Löwdin's method, and our own script averages over energy, so counts and shares are approximate.", "A shell's centre is the mean energy of the middle 80% of its filled states, over all its element's atoms, and its marks are the means around their 10% and 90% points. Its count includes its share of the bonds, so a formally empty shell has one too.", "Energies are from the valence-band top, and states are counted down to −17 eV. A shell may have gaps between its marks, so its centre is a mean and needn't be a level. Weight in a distant band can pull a mark far out, and the centre too.", "The shares of the highest filled and the lowest empty state are means over any states that are degenerate with them. Those within 0.3 eV can differ, since a flatter band nearby can outweigh that state.", "The rest of the states lies in shells that aren't named, such as most elements' outer s, or in no orbital, as between the atoms. Most metals' empty p shells aren't projected on, so their neighbours' counts and shares take in part of that weight.", "These states are calculated without spin–orbit coupling, which would split Rb 4p, Se 4p and Ta 5d."], "caution": "The crystal's structure or ground state is in some doubt; see the notes after the results.", "structure": {"cell": {"a": 7.283, "b": 7.21, "c": 9.329, "alpha": 71.8, "beta": 79.08, "gamma": 75.23}, "sites": [["Rb", "2i", 0.0798, 0.3844, 0.3153], ["Ge", "2i", 0.4798, 0.709, 0.3807], ["Ta", "2i", 0.2593, 0.9741, 0.9964], ["Se", "2i", 0.0657, 0.756, 0.9682], ["Se", "2i", 0.1874, 0.8897, 0.2953], ["Se", "2i", 0.2711, 0.1196, 0.7003], ["Se", "2i", 0.4339, 0.6193, 0.653], ["Se", "2i", 0.4305, 0.2595, 0.9967]], "relaxed_in": "r²SCAN+rVV10", "starting_structure": "a calculated one from the Open Quantum Materials Database"}, "values": {"filled_shells": {"Rb 4p": {"electrons_per_atom": 6.0, "centre_eV": -10.57, "lower_mark_eV": -10.7, "upper_mark_eV": -10.5}, "Ge 4s": {"electrons_per_atom": 1.3, "centre_eV": -9.26, "lower_mark_eV": -14.3, "upper_mark_eV": -5.6}, "Ge 4p": {"electrons_per_atom": 2.3, "centre_eV": null, "lower_mark_eV": null, "upper_mark_eV": -1.7}, "Ta 5d": {"electrons_per_atom": 3.6, "centre_eV": null, "lower_mark_eV": null, "upper_mark_eV": -1.0}, "Se 4p": {"electrons_per_atom": 4.5, "centre_eV": -2.19, "lower_mark_eV": -4.7, "upper_mark_eV": -0.5}}, "shares_within_0.3_eV_of_the_valence_band_top_percent": {"Se 4p": 93, "Ta 5d": 3, "Ge 4p": 1, "the rest": 3}, "shares_within_0.3_eV_of_the_conduction_band_bottom_percent": {"Ta 5d": 72, "Se 4p": 20, "the rest": 8}, "shares_of_the_highest_filled_state_percent": {"Se 4p": 93, "Ta 5d": 3, "Ge 4p": 2, "the rest": 3}, "shares_of_the_lowest_empty_state_percent": {"Ta 5d": 78, "Se 4p": 13, "the rest": 8}}, "ground_state": {"method": "r²SCAN+rVV10", "program": "our DFT code", "energy_above_hull_meV_per_atom": 0, "magnetic_order": "none"}, "notes_on_the_results": {"notes": ["Part of Ge 4p lies far down, among the s bands, which pull its lower mark down to −12.8 eV, and can pull its centre too, which comes out at −5.50 eV, so neither is given as a value.", "Part of Ta 5d lies far down, among the s bands, which pull its lower mark down to −8.7 eV, and can pull its centre too, which comes out at −2.95 eV, so neither is given as a value.", "The highest energy at which Rb 4p holds most of the states is −10.50 eV, and the next band begins 2.40 eV above that.", "The remaining notes are on the crystal's structure and ground state.", "At its size, the gap in r²SCAN+rVV10 is typically 20 to 40% too narrow, by our tests, and can be under half the real one."]}, "run_times": {"this_property": ["Our DFT code, r²SCAN+rVV10 single point with density of states (16 atoms, 100 k-points, 504-point k-mesh for the density of states): 2.5 min on 16 vCPUs (Intel Xeon)."]}}